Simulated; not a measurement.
{"fragment": "Al(CH3)F", "formula": "AlCH3F", "covered_by": "Al(CH3)*, 7 in the cell, or 6.9 a nm²", "face": "RhAl(110)", "about": "Part of a network of reactions for the thermal atomic layer deposition of RhAl on itself. The slab was cut from the crystal at rev-vdW-DF2's lattice (a = 2.990 Å), and is 6.4 Å thick, with its lowest 50% of atoms held and Al and Rh outermost. In rev-vdW-DF2 it had the lowest surface energy of 8 endings of 5 low-index faces that aren't polar, each in its smallest cell, at chemical potentials midway between those of the film's equilibria with its two neighbouring solids. In rev-vdW-DF2's tests of this slab with Cl, CO and an adatom, a finer k-mesh than the energies' moved an energy of adsorption by up to 0.04 eV (2.3%), a wider cell (where the site was the same) by 0.009 eV (0.5%), and more held layers by 0.06 eV (3.7%), where the percentages are of those energies' mean size.", "method": "Plane-wave PAW DFT in our DFT code. rev-vdW-DF2 made the structures and vibrations, from starts that learned potentials proposed, and r²SCAN+rVV10, optB88-vdW and RPBE are single points on those structures. optB88-vdW is close kin to rev-vdW-DF2, so their agreement shows little. RPBE has no dispersion, so it binds large fragments too weakly, to the slab and to each other. A star marks what is adsorbed. Energies are electronic, with no zero-point energy unless they say so. PET-MAD ran with D3 dispersion. The slab is Al32Rh32, with its lowest 32 atoms held, in a cell of 1.01 nm² by 25 Å, with a dipole correction. Its k-mesh is 2×2 shifted for structures and 3×3 for energies, which are extrapolated from a Gaussian smearing of 0.2 eV. Each energy had a search for lower electronic states. rev-vdW-DF2's also tested for a magnet, and the other methods have spin only where it found one. In a bond or a structure the slab's atoms are marked (s) and the layer's (l), and z is from the slab's highest atom under the layer alone. Atoms count as bonded within 1.22 times the sum of their covalent radii plus 0.1 Å, and hollows of different stacking aren't told apart. Wavenumbers are with the slab held still, so by the reduced mass the stretch of a bond to one of its atoms is too low, by up to about half where that atom is much the lighter. The layer is held still too, so the stretch of a heavy atom's bond to one of its light atoms can be several times too low. The layer's copies are spectators, and whatever the equation names is added to them. Every structure has that same count, which stay whole on the slab but are arranged anew, and its energy is taken against the layer alone, as its own search arranged it, which needn't be the lowest way. What is added can squeeze the spectators into the rest of a small cell, which can cost more than on a wide face at this coverage. Only a metal atom that is added, bare or in a complex, may bond to spectators, and not if one of its ligands is their like. Any other bond to one counts as another species, and so as another step. Whether such a layer would form, or last at a process's temperature, isn't tested here.", "the_layer_alone_in_rev-vdW-DF2": {"copies_by_their_bonds": {"Al to 2 Al and 2 Rh": 7}, "contacts_of_bonding_length_between_copies": {"Al–Al": 4}}, "known_errors": ["Against 9 binding energies of H, O and small molecules on Ru, Rh and Ir, derived from measurements, the mean absolute error was 0.33 eV (29% of the mean size) in rev-vdW-DF2, 0.49 (43%) in r²SCAN+rVV10, 0.33 (29%) in optB88-vdW and 0.29 (25%) in RPBE. In rev-vdW-DF2, all of them were too strong. RPBE's error is mostly that of NH₃ and two alkanes, which it binds too weakly or not at all. In rev-vdW-DF2, 7 differences between them of over 0.2 eV (0.61 on average) were 25% off, and 100% had the right sign. So rev-vdW-DF2 missed our pass mark (0.2 eV and 25%, with differences under 50% off and 85% right in sign). Trends between faces are barely tested. No measured case had a halogen, a precursor or a large ligand, or was on Mo or a compound.", "In all 26 whole reactions that were checked against tabulated enthalpies (of metal halides, carbonyls and RuO₄), all four methods put the way from the gaseous precursor to the film too far uphill, by a mean 1.6 to 1.9 eV a molecule (47% to 57% of the mean size). Their spread doesn't show this error, and how it's shared among the steps is unknown.", "That check is of clean faces. Among spectators only two values were checked, water's binding among O on Ru and CO's barrier to burning among O on Rh (with 0.44 of a layer, against the measured 0.5), and the mean absolute error was 0.18 eV (20% of the mean size) in rev-vdW-DF2, 0.33 (37%) in r²SCAN+rVV10, 0.18 (21%) in optB88-vdW and 0.27 (30%) in RPBE. These are too few for a pass.", "A lower arrangement may exist. A fragment that is no step's reactant has seldom had such a start.", "Of 161 random states and tops on covered faces, a search twice as long from another seed found one lower by over 0.1 eV for 29 (18%), by 1.12 eV at most, and only a higher one for 25. It found one for 1 of the 2 that had none.", "In 14 random cases with no spin in the narrower cells, VASP's r²SCAN+rVV10 gave the saddles' heights over their two ends within 0.008 eV of this program's on average (1.0% of their mean size), and 0.04 eV at worst."], "search": "The learned potential PET-MAD relaxed 72 starts, and then 48 changes to the lowest. Some were set aside, as it bonded to a spectator (43 starts); a spectator broke up (2 starts); a spectator rose out of contact with the slab (1 start). Another learned potential relaxed the lowest again. DFT relaxed 4 of the proposed structures. The given state is from one that was taken from the path of a step.", "reaction": "Al(solid) + CH4(g) + HF(g) → Al(CH3)F* + H2(g)", "its_energy_eV": {"covered": {"rev-vdW-DF2": -0.95, "r²SCAN+rVV10": -1.15, "optB88-vdW": -1.14, "RPBE": 0.39, "range": "1.54 eV, 170% of their mean size (0.20 eV without RPBE)", "signs": "differ, but only by RPBE's"}, "clean": {"rev-vdW-DF2": -2.47, "r²SCAN+rVV10": -2.6, "optB88-vdW": -2.69, "RPBE": -1.84}}, "rise_from_the_clean_face_eV": {"rev-vdW-DF2": 1.52, "r²SCAN+rVV10": 1.44, "optB88-vdW": 1.55, "RPBE": 2.23, "range": "0.79 eV, 47% of their mean size (0.11 eV without RPBE)", "signs": "agree"}, "in_rev-vdW-DF2": {"bonded": "Al to 2 Al and 2 Rh; F to 1 Al; Al to a spectator's Al (×2)", "bonded_on_the_clean_face": "Al to 2 Al and 2 Rh; F to 1 Al", "bonds_to_the_slab_Å": {"Al1–Rh(s)": [2.51, 2.53], "Al1–Al(s)": [2.77, 3.0], "F6–Al(s)": [1.98]}, "own_bonds_Å": {"Al1–C2": 1.98, "C2–H3": 1.1, "C2–H4": 1.1, "C2–H5": 1.1, "Al1–F6": 1.84}, "bader_charge_e": 0.39, "bader_charges_e": {"Al1": 2.1, "C2": -0.71, "H3": -0.03, "H4": -0.01, "H5": 0.0, "F6": -0.96}, "work_function_eV": {"the_layer_alone": 3.89, "with_it": 4.16}, "wavenumbers_cm-1": "159 164 174 211 224 243 284 313 470 614 634 677 1185 1393 1407 2916 2999 3051", "to_the_nearest_spectators_Å": ["Al1–Al(l) 2.87", "Al1–Al(l) 2.96", "H4–H(l) 1.97"], "structure_Å": "Al1 0.00 0.00 1.91; C2 -0.72 0.78 3.58; H3 -0.73 1.88 3.55; H4 -1.75 0.45 3.75; H5 -0.14 0.49 4.47; F6 1.45 -1.09 2.19; Al(s) -1.80 1.18 -0.17; Al(s) 1.76 -1.33 0.25; Rh(s) 0.80 1.19 -0.14; Rh(s) -0.92 -1.21 -0.11; Al(l) 1.48 2.46 1.90; Al(l) -1.70 -2.42 1.85; H(l) -3.50 1.23 4.22"}, "doubts": ["Some of these results are doubtful; see the notes after them."], "notes_on_the_results": {"doubts": ["In rev-vdW-DF2 1 of 4 starts of Al(CH3)F* didn't stay as they were. The lowest of those bonded to a spectator, or changed or pushed off one, 1.08 eV below the given state, which may be short-lived."]}, "run_times": ["a search for a fragment's layers with the learned potential PET-MAD (124 atoms): 4,062 s on 16 vCPUs (AMD EPYC).", "anneals by molecular dynamics, and relaxations with a learned potential, and not DFT (99 atoms): 92 s on one shared H100.", "relaxations with a learned potential, and not DFT, 2 runs (99 to 105 atoms): 2 s each on one shared H100.", "rev-vdW-DF2 relaxation of a slab in our DFT code, 9 runs (99 to 105 atoms): 24 to 268 s each on 16 vCPUs (AMD EPYC, Intel Xeon).", "rev-vdW-DF2 single point on a slab in our DFT code, with a search for lower electronic states, 3 runs (99 to 105 atoms): 33 to 267 s each on 16 vCPUs (AMD EPYC, Intel Xeon).", "a search for a fragment's poses with the learned potential PET-MAD (70 atoms): 334 s on 16 vCPUs (Intel Xeon).", "a search for a fragment's poses among spectators with the learned potential PET-MAD (105 atoms): 602 s on 16 vCPUs (AMD EPYC).", "r²SCAN+rVV10 single point on a slab in our DFT code, with a search for lower electronic states, 2 runs (99 to 105 atoms): 147 to 194 s each on 16 vCPUs (Intel Xeon).", "optB88-vdW single point on a slab in our DFT code, with a search for lower electronic states, 2 runs (99 to 105 atoms): 44 to 59 s each on 16 vCPUs (AMD EPYC).", "RPBE single point on a slab in our DFT code, with a search for lower electronic states, 2 runs (99 to 105 atoms): 39 to 63 s each on 16 vCPUs (AMD EPYC, Intel Xeon).", "rev-vdW-DF2 force constants of an adsorbate by finite differences in our DFT code (105 atoms): 1,086 s on 16 vCPUs (Intel Xeon)."]}